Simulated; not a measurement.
{"formula": "K7(P6O18)(NO3)·H2O", "space_group": "P1", "property": "surface energy and band edges", "of": {"face": "(0 1 1)", "terminations": ["O, with K at 0.60 Å beneath it as cut", "O, with K at 0.32 Å beneath it as cut"]}, "method": {"name": "r²SCAN on a slab", "program": "dft"}, "notes": ["The cut isn't flat, but goes round some atoms.", "The cut breaks 19.3 K–O (2.73 to 3.40 Å) bonds per nm², for the two new faces together.", "The slab's two sides differ, so its energy and stress are their means, and any pair of numbers is in the order of the terminations.", "The slab is bare and stoichiometric. A learned potential (PET-OMat) chose its cut.", "The remaining notes are on the crystal's structure and ground state.", "The gap in r²SCAN is typically 20 to 30% too narrow, by our tests."], "caution": "Some of these results are doubtful; see the notes after them.", "structure": {"cell": {"a": 6.528, "b": 9.693, "c": 9.736, "alpha": 75.78, "beta": 73.18, "gamma": 73.64}, "sites": [["K", "1a", 0, 0, 0], ["K", "1a", 0.0392, 0.605, 0.3833], ["K", "1a", 0.5325, 0.2915, 0.2764], ["K", "1a", 0.5677, 0.9016, 0.6722], ["K", "1a", 0.6001, 0.7415, 0.1142], ["K", "1a", 0.7806, 0.4559, 0.8372], ["K", "1a", 0.9422, 0.1798, 0.5723], ["P", "1a", 0.1019, 0.3104, 0.1317], ["P", "1a", 0.1059, 0.754, 0.744], ["P", "1a", 0.2102, 0.5918, 0.0165], ["P", "1a", 0.349, 0.3139, 0.651], ["P", "1a", 0.4636, 0.1523, 0.9228], ["P", "1a", 0.4681, 0.5939, 0.5358], ["N", "1a", 0.1107, 0.9456, 0.3624], ["H", "1a", 0.5111, 0.9724, 0.2898], ["H", "1a", 0.7475, 0.9447, 0.3117], ["O", "1a", 0.0385, 0.7038, 0.0924], ["O", "1a", 0.0936, 0.3362, 0.2779], ["O", "1a", 0.0982, 0.4627, 0.0163], ["O", "1a", 0.1258, 0.9073, 0.723], ["O", "1a", 0.134, 0.3806, 0.6115], ["O", "1a", 0.1745, 0.8724, 0.2633], ["O", "1a", 0.2235, 0.6891, 0.5945], ["O", "1a", 0.2382, 1.0031, 0.3915], ["O", "1a", 0.2734, 0.6533, 0.8442], ["O", "1a", 0.2939, 0.2504, 0.8229], ["O", "1a", 0.3473, 0.2165, 0.0721], ["O", "1a", 0.4222, 0.5304, 0.0616], ["O", "1a", 0.4473, 0.998, 0.9448], ["O", "1a", 0.4712, 0.439, 0.648], ["O", "1a", 0.4774, 0.5711, 0.3882], ["O", "1a", 0.5105, 0.2001, 0.5711], ["O", "1a", 0.6358, 0.6553, 0.5612], ["O", "1a", 0.6656, 0.9614, 0.2379], ["O", "1a", 0.6817, 0.1904, 0.8639], ["O", "1a", 0.8861, 0.7182, 0.8002], ["O", "1a", 0.9134, 0.9631, 0.435], ["O", "1a", 0.9356, 0.2458, 0.1094]], "relaxed_in": "r²SCAN", "starting_structure": "a measured one from the Crystallography Open Database", "slab": {"atoms": 114, "thickness_A": 21.4, "surface_cell": {"a": 6.53, "b": 11.93, "gamma": 90.4}}}, "values": {"mean_surface_energy_J_per_m2": null, "ionisation_energy_eV": null, "electron_affinity_eV": null}, "ground_state": {"method": "r²SCAN", "program": "dft", "energy_above_hull_meV_per_atom": 12, "magnetic_order": "none"}, "notes_on_the_results": {"notes": ["As cut, the slab has an electric field inside, from a polar cut or from charge that passes between its sides, and it wasn't relaxed. Another termination of this face needn't have one. Such a field tilts a slab's levels, and makes its energy depend on its thickness. So its figures are unreliable, and none is given as a value."], "on_the_method": {"known_error": "None applies, since it gives no value."}}, "run_times": {"this_property": ["The learned potential PET-OMat, first guess at the structure, which DFT may not use (38 atoms): 15 s on 4 vCPUs (Intel Xeon).", "The learned potential PET-OMat, screening and relaxations of candidate slabs, 7 runs: from 2.6 min (at most 128 atoms, 1 face) to 13 min (at most 128 atoms, 12 faces) on 16 vCPUs (Intel Xeon), summing to 34 min.", "r²SCAN single point, 23 runs: from 10 s (38 atoms, 20 k-points) to 9.8 min (114 atoms, 36 k-points, cell with vacuum) on 16 vCPUs, summing to 56 min.", "r²SCAN single point with band energies (38 atoms, 18 k-points, bands at 1 k-point): 16 s on 16 vCPUs (Intel Xeon).", "r²SCAN single point with band energies (38 atoms, 12 k-points, bands at 1 k-point): 20 s on 4 vCPUs (AMD EPYC).", "HSE06 single point with band energies (38 atoms, 12 k-points, bands at 2 k-points): 35 s on 16 vCPUs (AMD EPYC).", "Together these used 24 vCPU-hours.", "These runs were for 8 cuts of its faces together."]}}